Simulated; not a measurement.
{"formula": "Cs3TbF6", "space_group": "Fm-3m", "property": "band gap", "method": {"name": "HSE06, without phonons or spin–orbit coupling", "program": "our DFT code"}, "notes": ["Real 4f levels can lie within the gap, and absorb light below it.", "The remaining notes are on the crystal's structure and ground state.", "A real form can lie above another if it is made at high pressure or temperature. DFT can also misrank two forms, as r²SCAN puts rutile above anatase, and hcp Co above bcc.", "Tb is calculated as trivalent, with its 4f electrons held in the core, so their moment and levels are left out. Its PAW file is pslibrary's, regenerated with an added f projector that was set by agreement with VASP."], "structure": {"cell": {"a": 9.96}, "sites": [["Cs", "4a", 0, 0, 0], ["Cs", "8c", 0.25, 0.25, 0.25], ["Tb", "4b", 0.5, 0.5, 0.5], ["F", "24e", 0.2812, 0, 0]], "relaxed_in": "r²SCAN", "starting_structure": "a calculated one from the Materials Project"}, "values": {"band_gap_eV": 7.67, "gap_type": "indirect", "valence_top_at": "X", "conduction_bottom_at": "Γ", "least_direct_gap_eV": 7.72, "least_direct_gap_at": "Γ"}, "ground_state": {"method": "r²SCAN", "program": "our DFT code", "energy_above_hull_meV_per_atom": 38, "band_gap_eV": 6.55, "magnetic_order_without_4f_moments": "none"}, "notes_on_the_results": {"notes": ["The remaining notes are on the crystal's structure and ground state.", "The crystal lies 38 meV per atom above another structure of this formula, one from OQMD in space group P2_1/c."], "on_the_method": {"known_error": "In our tests on 19 halides to which it gave over 6 eV, HSE06 was 2 eV narrower than the measured gap on average."}}, "run_times": {"this_property": ["Our DFT code, HSE06 single point with band energies, 2 runs (10 atoms, 3×3×3 k-mesh): 19 s (bands at 1 k-point) and 27 s (bands at 3 k-points) on 16 vCPUs (AMD EPYC)."]}}